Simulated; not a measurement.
{"defect": "C in place of Si (an antisite)", "place": "6.8 Å into the 4H-SiC from interface 1, 4H-SiC(11-20) under SiO₂", "stack": "SiO₂ on 4H-SiC(11-20)", "series": ["C on the Si site of 4H-SiC in a stack of SiO₂ on 4H-SiC(11-20), by its depth at interface 1, 4H-SiC(11-20) under SiO₂"], "model": "The clean cell has 247 atoms and is 10.7 × 10.1 Å in the plane. It repeats 15 Å of 4H-SiC and 11 Å of amorphous SiO₂, with no vacuum. In the plane the 4H-SiC has r²SCAN's lattice constant (a = 3.078 Å). The film is one small, fully bonded network of about 2.2 g/cm³, which stands in for the glass. Interface 1 has seven Si–O, four C–Si and three C–O bonds to the film. Interface 2 has seven Si–O, five C–Si and two C–O bonds to the film. The cell is one of 48 networks that were annealed by switching bonds under a model of springs, with four H atoms on chosen sorts of site. The learned potential PET-MAD relaxed the lowest, and r²SCAN chose among eight for a low energy, a clean gap, a small field in the channel and a usual density. The cell was aged until 47 anneals and pushes with PET-MAD proposed nothing that r²SCAN put 0.01 eV lower. r²SCAN then relaxed its atoms and its period. A real interface has many local structures, and this is only one.", "method": "Plane-wave PAW DFT in our DFT code, with waves that fade out about a cutoff of 510 eV and end at 561, the one k-point (¼, ¼, ¼) and 0.01 eV of Gaussian smearing. The meta-GGA r²SCAN and the screened hybrid HSE06 each relaxed all the atoms, at a fixed lattice. The learned potential PET-MAD, which knows no charge, relaxed 50 starts near this site and proposed 12 forms. Rough neutral single points, and then the relaxed states' orbitals, suggested which charges could be stable with the Fermi level between about -0.2 and 3.4 eV on HSE06's scale below. No charge past ±4 was tried, nor past ±2 in a cell that differs from the clean one only by an O atom or an added H. r²SCAN relaxed the likeliest forms, and some that were built by rule, with the charge +2, +1, 0, −1 or −2. In each charge that it held, it also relaxed any new form among the lowest two that another learned potential found from those forms and 32 or more distortions. That search had two rounds, whose starts and forms are counted together, repeats included. The second had more and other distortions, and handed up to twice as many forms to r²SCAN. HSE06 relaxed the lowest of them and further starts, with the charge +1, 0 or −1. Each charge's lowest state was then solved again, in every functional, with a free spin and a search for lower electronic states. A charge counts only if it stays at the defect. Its periodic images are removed by this study's own solution of Komsa and Pasquarello's model, with a Gaussian charge and a fitted dipole between layers of calculated permittivity, lined up at the far atoms. As a check, HSE06 relaxed each state again in a cell of twice the area, without that search. A layer's band edges are calculated apart, in the same functional on a k-mesh, and lined up by the potential at its inner atoms. They are the bulk material's, and lack a thin layer's confinement, though a monolayer's are those of the lone sheet. A crystal's have r²SCAN's shift from spin–orbit coupling, which nothing else has, and a glass's lie in the tails of its bands. No energy has vibrations or temperature.", "known_errors": "Against 10 measured levels of dangling bonds at Si and SiC under SiO₂, HSE06 was 0.58 eV off on average (28% of the gap). That failed our check, as it did no better between like cases than predicting no change. On Si its +1/0 levels were on average 0.31 eV too low (28%), and its 0/−1 levels 0.13 eV too high (12%). On SiC those of a C adatom over a second-layer C, which may not be the measured centre, were 2.01 eV too high (62%). On the hollow site, which was tried afterwards, its +1/0 level was 0.43 eV too low (13%), and its 0/−1 level 0.92 eV too high (28%). Against 46 measured levels of main-group defects in bulk crystals, placed in the middle of such stacks' channels, HSE06 gave a value for 43, and was 0.13 eV off on average (7% of the gap). That missed our marks, but beat predicting no change between like cases. Against 24 measured levels of transition metals placed likewise, HSE06 was 0.18 eV off on average (13% of the gap). That passed our check. Against 9 measured levels in insulators, which are less surely assigned, HSE06 gave a value for 7, and was 0.54 eV off on average (8% of the insulator's calculated gap), mostly too low. That missed our marks, but beat predicting no change between like cases. Against 36 measured valence offsets at insulators, HSE06 was 0.73 eV off on average (36% of their size), mostly too low. That missed our marks, but beat predicting no change between like cases. HSE06's isotropic hyperfine couplings were a median of 22% from 9 measured ones. That missed our marks, but beat predicting no change between like cases. A 4×4 k-mesh moved r²SCAN's formation energies of seven defects by up to 0.03 eV (about 1%) in a stack on Si that is 12 Å wide, and a Si vacancy's by 0.18 eV (about 5%) in one of 11 Å. The search for forms had one round unless the method says two, and it can miss a lower one, above all in a glass. After one round, a harder search put some charge over 0.1 eV lower in r²SCAN in 18 of 70 random defects, by 0.55 eV on average (19% of those formation energies) and up to 1.3. After two, a third round did so in 8 of 50 others, by 0.47 eV on average (23% of those formation energies) and up to 1.0. A state with fewer than two unpaired electrons had our DFT code's light search for lower electronic states, and its standard one lowered none of 180 such states. In 139 defects, VASP's r²SCAN levels on the same structures differed by 0.02 eV on average (0.8% of the first layer's HSE06 gap).", "notes": ["None of the other charges that were tried gave HSE06 a deep level in that range. This cell can't show a shallow level."], "conventions": "Edges, levels and orbitals count from each functional's own valence edge of 4H-SiC, where that layer comes nearest to the defect. A formation energy has the Fermi level there, and exchanges atoms with graphite and Si. A solid element has its r²SCAN structure, a dense k-mesh, and no spin unless it's Cr, Mn, Fe, Co or Ni. Atoms keep their numbers in the clean stack. The near atoms' places count from the defect's centre, with z across the layers. Each is at its periodic image nearest that, so a bond may cross the cell's edge. An IAO charge is an atom's charge in our DFT code's intrinsic atomic orbitals.", "the_site_in_the_clean_stack_in_HSE06": {"atoms": [{"atom": "Si87", "bonds_angstrom": ["C 1.879", "C 1.883", "C 1.883", "C 1.895"], "bond_angles_degrees": [109.0, 109.3, 109.4, 109.5, 109.5, 110.2], "iao_charge": 1.06}]}, "band_edges_eV": {"HSE06": {"4H-SiC": {"valence": 0.0, "conduction": 3.13}, "amorphous SiO₂": {"valence": -2.38, "conduction": 5.09}}, "HISS": {"4H-SiC": {"valence": 0.0, "conduction": 3.67}, "amorphous SiO₂": {"valence": -2.7, "conduction": 5.84}}, "TASK": {"4H-SiC": {"valence": 0.0, "conduction": 2.96}, "amorphous SiO₂": {"valence": -2.2, "conduction": 6.3}}, "r²SCAN": {"4H-SiC": {"valence": 0.0, "conduction": 2.6}, "amorphous SiO₂": {"valence": -1.98, "conduction": 4.39}}, "G₀W₀ from HSE06, in the bulk crystal, on HSE06's scale, with no like correction to the defect's levels": {"known_error": "G₀W₀'s edges aren't shown to be better than the hybrids'. It has no vertex terms or vibrations, its gap of Si is 1.41 eV, or 26% over the 1.12 measured at room temperature, and a start from r²SCAN made seven crystals' gaps 6 to 15% narrower.", "4H-SiC": {"valence": -0.68, "conduction": 3.01}}}, "lowest held charges as the Fermi level rises through the gap of 4H-SiC": {"HSE06": ["0"], "HISS": ["0"], "TASK": ["0"], "r²SCAN": ["0"]}, "U = E(q+1) + E(q−1) − 2E(q), in eV, by q": {"0": {"r²SCAN": 4.01}}, "charge_states": [{"charge": "0", "formation_energy_eV": {"HSE06": 3.8, "HISS": 4.14, "r²SCAN": 3.87}, "in_HSE06": {"net_spin_moment_mu_B": 0, "atoms": [{"atom": "C248", "bonds_angstrom": {"C74": 1.652, "C106": 1.656, "C94": 1.662, "C88": 1.69}, "bond_angles_degrees": [109.1, 109.1, 109.2, 109.7, 109.7, 109.9], "iao_charge": 0.09}], "new_bonds_angstrom": {"C74–C248": 1.65, "C88–C248": 1.69, "C94–C248": 1.66, "C106–C248": 1.66}, "largest_move_of_a_host_atom_angstrom": {"within 5 Å": 0.22, "beyond": 0.06}, "included_correction_for_periodic_images_eV": 0.0, "near_atoms_angstrom": {"C248": [0.0, 0.0, 0.0], "C74": [-0.79, -0.55, -1.34], "C106": [-0.78, -0.55, 1.35], "C94": [1.57, -0.55, 0.0], "C88": [0.01, 1.69, -0.01], "Si55": [0.02, 0.02, -2.99], "Si119": [0.03, 0.02, 3.0], "Si99": [-2.62, 0.02, 1.48], "Si93": [1.72, -2.48, -0.01], "Si75": [2.61, 0.02, -1.51], "Si109": [-0.87, 2.48, 1.5], "Si67": [-2.63, 0.02, -1.49], "Si107": [2.62, 0.02, 1.51], "Si73": [-0.88, -2.48, -1.5], "Si105": [-0.88, -2.48, 1.5], "Si77": [-0.87, 2.47, -1.53], "Si95": [1.76, 2.48, -0.01]}}, "change of HSE06's formation energy in a cell of twice the area, eV": 0.0}], "to_add_to_HSE06's_formation_energies_eV": {"with Si from 4H-SiC that is in equilibrium with the element C": -0.55, "with C from 4H-SiC that is in equilibrium with the element Si": 0.55}, "HSE06's levels beyond that range, without the electronic search, eV": {"+1/0": -0.48, "0/−1": 3.91}, "charges_tried_and_not_held": {"r²SCAN": {"+2": "a hole lay in the stack's own filled states, wholly or in part"}}, "agreement_of_the_functionals": {"formation_energies_of_one_sign": "1 of 1"}, "run_times": ["r²SCAN relaxation in our DFT code, 24 runs (247 atoms): 31 to 304 s each on 16 vCPUs (AMD EPYC, Intel Xeon).", "search of the defect's forms with the learned potential PET-MAD, 2 runs (247 atoms): 297 to 408 s each on 16 vCPUs (AMD EPYC).", "r²SCAN single point with a search for lower states in our DFT code, 4 runs (247 atoms): 78 to 225 s each on 16 vCPUs (AMD EPYC, Intel Xeon).", "r²SCAN rough single points on the proposed forms in our DFT code, 2 runs (247 atoms): 29 to 86 s each on 16 vCPUs (AMD EPYC, Intel Xeon 6975P-C).", "relaxations with a learned potential, and not DFT, 6 runs (247 atoms): 6 to 13 s each on one shared H100.", "HSE06 relaxation in our DFT code (247 atoms): 183 s on 16 vCPUs (AMD EPYC).", "HSE06 single point with a search for lower states in our DFT code (247 atoms): 29 s on one H200.", "HSE06 relaxation in our DFT code, 4 runs (247 to 494 atoms): 15 to 25 s each on one H100.", "HSE06 single point with a search for lower states in our DFT code (247 atoms): 2,080 s on 16 vCPUs (Intel Xeon).", "HISS single point with a search for lower states in our DFT code (247 atoms): 738 s on 16 vCPUs (AMD EPYC).", "HISS single point with a search for lower states in our DFT code (247 atoms): 47 s on one H200.", "TASK single point with a search for lower states in our DFT code, 2 runs (247 atoms): 69 to 162 s each on 16 vCPUs (AMD EPYC, AMD EPYC 9755).", "HSE06 relaxation in our DFT code (494 atoms): 749 s on 32 vCPUs (AMD EPYC)."]}